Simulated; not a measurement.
{"formula": "Ba3Mg4", "space_group": "I4/mmm", "property": "Bader charges", "method": {"name": "r²SCAN, with Bader's analysis of the density", "program": "our DFT code", "known_error": "In our tests on over 100 crystals, our DFT code's and VASP's mean charges of an element differed by 0.01 e in the median, and by about 0.3 e at most, in perchlorates, where our DFT code's match a calculation with all the electrons."}, "notes": ["Sites are numbered by element in the order of the structure's list, and are given only where an element's atoms differ by 0.05 e or more.", "A Bader charge is not an oxidation state: in a salt it's usually smaller, and in an alloy it also counts how the atoms share the space.", "Our own script averages the atoms' charges, and gives any maximum of the density on a bond between two like atoms of a non-metal or metalloid to those atoms.", "Electrons between the atoms, as in an electride, count as an atom's unless the density has a maximum there."], "caution": "The crystal's structure or ground state is in some doubt; see the notes after the results.", "values": {"mean_charges_e": {"Ba": 0.69, "Mg": -0.52}, "charges_of_unlike_sites_e": {"Ba1": 0.92, "Ba2": 0.58}, "mean_basin_volumes_Å3": {"Ba": 42.9, "Mg": 36.6}}, "structure": {"cell": {"a": 4.044, "c": 33.637}, "sites": [["Ba", "2a", 0, 0, 0], ["Ba", "4e", 0, 0, 0.3079], ["Mg", "4e", 0, 0, 0.1167], ["Mg", "4e", 0, 0, 0.4233]], "relaxed_in": "r²SCAN", "starting_structure": "a calculated one from the Alexandria database"}, "ground_state": {"method": "r²SCAN", "program": "our DFT code", "energy_above_hull_meV_per_atom": 97, "magnetic_order": "none"}, "notes_on_the_results": {"notes": ["The remaining notes are on the crystal's structure and ground state.", "No moments are counted, by the atomic spheres and the net moment, but the run that gives the ground state's energy is spin-polarised, which the real crystal may not be. Its spin density's absolute value adds up to 0.18 μB per atom. Other results here may be for a state without spin."]}, "run_times": {"this_property": ["Our DFT code, r²SCAN single point with Bader charges, 2 runs (7 atoms, 288 k-points, spin-polarised): 1.7 to 3.1 min each on 4 vCPUs."]}}